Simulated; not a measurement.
{"formula": "Hf3Pt4Sb4", "space_group": "I-42m", "property": "band gap under pressure", "method": {"name": "r²SCAN, from cells of slightly less and more volume with the shape and atoms relaxed, at 0 K", "program": "dft", "known_error": "In our tests of r²SCAN on nine mostly stiff crystals without moments, the gap's dE/d ln V was on average 1.0 eV from the measured one and its dE/dP 7 meV per GPa, though a soft crystal's error per GPa can be many times that."}, "notes": ["The slopes leave out spin–orbit coupling, which can change them.", "The remaining notes are on the crystal's structure and ground state.", "With spin–orbit coupling a gap in r²SCAN is usually too narrow, so it needn't be nearer the real one than the gap without."], "caution": "The crystal's structure or ground state is in some doubt; see the notes after the results.", "values": {"gap_slope_with_pressure_meV_per_GPa": 21.9, "gap_slope_with_log_volume_eV": -2.8, "least_direct_gap_slope_with_log_volume_eV": -5.21, "hydrostatic_bulk_modulus_GPa": 128}, "structure": {"cell": {"a": 6.36, "c": 12.472}, "sites": [["Hf", "2a", 0, 0, 0], ["Hf", "4d", 0, 0.5, 0.25], ["Pt", "8i", 0.2345, 0.2345, 0.1312], ["Sb", "4c", 0, 0.5, 0], ["Sb", "4e", 0, 0, 0.2665]], "relaxed_in": "r²SCAN", "starting_structure": "a calculated one from the Open Quantum Materials Database"}, "ground_state": {"method": "r²SCAN", "program": "dft", "energy_above_hull_meV_per_atom": 0, "band_gap_eV": 1.08, "band_gap_with_spin_orbit_eV": 0.95, "magnetic_order": "none"}, "notes_on_the_results": {"notes": ["With 2% less and more volume (steps of 0.02 in ln V), and the shape and atoms relaxed, the pressure changes by +2.68 and −2.42 GPa, which is a bulk modulus of 128 GPa. Each 1% of volume changes a by 0.33% and c by 0.34%.", "The r²SCAN gap changes by +56 meV when squeezed and by −56 meV when stretched, so dE/d ln V is −2.80 eV and dE/dP is 21.9 meV per GPa.", "The least direct gap changes by +101 meV when squeezed and by −107 meV when stretched, so its dE/d ln V is −5.21 eV and its dE/dP is 40.8 meV per GPa.", "The remaining notes are on the crystal's structure and ground state.", "Without spin–orbit coupling, a narrow gap in r²SCAN of a compound of Sb, Te, Hg or Tl can be too wide as well as too narrow."]}, "run_times": {"this_property": ["r²SCAN relaxation in a fixed cell, 5 runs (11 atoms, 147 k-points): from 10 s (1 step) to 19 s (4 steps) on 16 vCPUs (AMD EPYC), summing to 82 s.", "r²SCAN single point with band energies, 3 runs (11 atoms, bands at 32 k-points): from 21 s (32 k-points) to 25 s (36 k-points) on 4 vCPUs (AMD EPYC), summing to 69 s.", "Together these used 26 vCPU-minutes."]}}